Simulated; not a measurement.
{"subject": "Diffusion of Ar along the Σ11 (113)[1-10] symmetric tilt boundary of Cu (fcc)", "series": ["Solutes and the host's own atoms diffusing along the Σ11 (113)[1-10] symmetric tilt boundary of Cu (fcc), in which the moving element changes", "Diffusion of Ar along grain boundaries of Cu (fcc), in which the boundary changes", "Diffusion of Ar along the Σ11 (113)[1-10] symmetric tilt boundary of metals, in which the host changes"], "method": "Plane-wave PAW r²SCAN, at a cutoff of 450 eV, with no spin–orbit coupling, zero-point energy, tunnelling or entropy. The periodic cell has 176 sites and one defect, 9.8 Å from its images. Its size is fixed, as are the atoms at its second boundary, 12.0 Å away. The perfect crystal's cell has 108 sites, and meshes that are about as dense. A learned potential proposed the defect's forms and the hops between them, some of several atoms at once, within about 4.5 Å of the boundary. An optimiser of ours then relaxed on r²SCAN's forces the forms that might be lowest, and the forms and saddles of the lowest routes, aiming at 0.03 eV/Å, on 4 k-points and with a Gaussian smearing of 0.25 eV. Those runs had no spin. Hops in which atoms pass from site to site in a ring round the cell were left out. Each relaxed hop was traced from end to end, in steps that move no atom by more than about 1 Å, so a short one may have no points but its ends and its top. No frequencies were calculated. Each energy is a single point on 30 k-points, with a search for lower electronic states, extrapolated from a smearing of 0.15 eV. There the program solves a few k-points and interpolates to the rest, and the search's trials take a coarser mesh. The other methods are such single points on r²SCAN's deciding structures, on 30 k-points, scaled to their own volume of Cu: PBEsol (360 eV, lengths × 0.9964) and RPBE (360 eV, lengths × 1.0269). Lengths, charges and moments are r²SCAN's. A route is a chain of hops that carries Ar on without end, at least partly along the named direction, and its migration barrier is its highest point over that defect's lowest form. A guest and its vacancy or extra atom travel together, within about half the cell's width, so routes on which they part are left out. Each activation energy counts from the lowest state in its own cell, so where the boundary binds the mover it can have a higher one than the crystal and still carry more. An activation energy adds the cost of forming that defect from the lowest state of Ar in the same cell, with the host's atoms taken from or given to the perfect crystal.", "known_errors": "In random cases without a gap, a second search, twice as hard and on another potential, changed the easiest direction's value by 0.03 eV on average (2% of the mean value), and by over 0.1 eV in 4 of 32, and the other direction's by 0.02 eV on average (1% of the mean value), and by over 0.1 eV in 3 of 32. In tests, mostly of metals' grain boundaries, a new search in a cell of about twice the area changed the easiest direction's value by 0.15 eV on average (8% of the mean value), and by over 0.1 eV in 7 of 12, and the other direction's by 0.13 eV on average (6% of the mean value), and by over 0.1 eV in 3 of 11. One ordered boundary or interface at 0 K isn't a real one, which is more disordered and has many routes.", "lab_check": "This sort missed its lab check, of activation energies in metals. Differences between guests in one metal were off by 0.41 eV, or 148% of their measured size. Differences between metals' self-diffusion were off by 0.50 eV, or 54% of their measured size. Most guests' measurements are of the triple product, which includes segregation, and were compared with the route's top over the guest in the perfect crystal. The median of three of our higher-energy boundaries stood for a polycrystal. Each was taken in its easiest direction, though a real polycrystal needs the harder ones too.", "clean_boundary": {"method": "r²SCAN", "crystal": "fcc", "sigma": 11, "disorientation_deg": 50.48, "energy_J_m2": 0.348, "excess_volume_A": 0.14, "work_of_separation_J_m2": 3.36, "roomiest_hole_radius_A": 1.92, "roomiest_hole_radius_in_the_bulk_A": 1.79, "repeat_in_coincidence_cells": 1, "found_by": "A search of 2,376 trials on interatomic potentials, ranked by the learned PET-MAD, varied the grains' slide, the boundary's number of atoms and its repeat, at the crystal's composition. r²SCAN relaxed the lowest candidates, and this is the lowest of those that ended soundly, or the simplest that ties with it."}, "in_the_perfect_crystal": [{"defect": "Ar on a site", "searched": {"PET-MAD": {"starts": 5, "forms": 1}, "r²SCAN": {"forms": 1}}, "forms": [{"form": "A", "Ar": {"neighbours_A": {"Cu": [2.67, 2.67, 2.67, 2.67, 2.67, 2.67, 2.67, 2.67, 2.67, 2.67, 2.67, 2.67]}, "next_atom_beyond_those_A": 3.57, "Voronoi_volume_A3": 13.4, "from_the_nearest_Cu_site_A": 0.01, "Bader_charge_e": -0.15}, "over_the_lowest_form_eV": {"r²SCAN": 0.0}}], "lowest_form_over_the_lowest_state_of_Ar_here_eV": {"r²SCAN": 0.01, "PBEsol": 0.0, "RPBE": 0.03}}, {"defect": "Ar in place of Cu, with one Cu vacancy", "searched": {"PET-MAD": {"starts": 20, "forms": 5, "paths": 7}, "r²SCAN": {"forms": 2, "paths": 1}}, "forms": [{"form": "A", "Ar": {"neighbours_A": {"Cu": [2.44, 2.44, 2.44, 2.44]}, "next_atom_beyond_those_A": 2.89, "Voronoi_volume_A3": 16.1, "from_the_nearest_Cu_site_A": 1.26, "Bader_charge_e": -0.11}, "emptiest_Cu_site_before_it_was_emptied": {"neighbours_A": {"Cu": [2.53, 2.53, 2.53, 2.53, 2.53, 2.53, 2.53, 2.53, 2.53, 2.53, 2.53, 2.53]}, "next_atom_beyond_those_A": 3.58, "Voronoi_volume_A3": 11.4}, "nearest_atom_to_that_site_now_A": 1.27, "Ar_to_that_A": 1.27, "over_the_lowest_form_eV": {"r²SCAN": 0.0}}, {"form": "B", "Ar": {"neighbours_A": {"Cu": [2.66, 2.66, 2.66, 2.66, 2.67, 2.67, 2.67, 2.67, 2.68, 2.68, 2.7, 2.7]}, "next_atom_beyond_those_A": 3.56, "Voronoi_volume_A3": 13.5, "from_the_nearest_Cu_site_A": 0.01, "Bader_charge_e": -0.15}, "emptiest_Cu_site_before_it_was_emptied": {"neighbours_A": {"Cu": [2.53, 2.53, 2.53, 2.53, 2.53, 2.53, 2.53, 2.53, 2.53, 2.53, 2.53, 2.53]}, "next_atom_beyond_those_A": 3.58, "Voronoi_volume_A3": 11.4}, "nearest_atom_to_that_site_now_A": 2.37, "Ar_to_that_A": 4.37, "over_the_lowest_form_eV": {"r²SCAN": 1.13}}], "lowest_form_over_the_lowest_state_of_Ar_here_eV": {"r²SCAN": 0.0, "PBEsol": 0.14, "RPBE": 0.0}, "main_hops": [{"hop": 1, "between_forms": ["A", "B"], "atoms_that_move_A": [["Cu", 2.38], ["Ar", 1.26]], "Ar_at_the_top": {"neighbours_A": {"Cu": [2.51, 2.53, 2.57, 2.64, 2.66, 2.73, 2.78, 2.8, 2.81, 2.83, 2.87, 2.93]}, "next_atom_beyond_those_A": 3.3, "Voronoi_volume_A3": 14.1, "Bader_charge_e": -0.14}, "top_over_its_two_ends_eV": {"r²SCAN": [1.31, 0.18]}, "top_over_the_lowest_form_eV": {"r²SCAN": 1.31}}], "lowest_route_in_any_direction": {"hops_in_a_repeat": 4, "repeat_A": 2.53, "highest_hop": 1, "migration_barrier_eV": {"r²SCAN": 1.31, "PBEsol": 1.3, "RPBE": 1.14}}}, {"defect": "Ar as an interstitial, or on a site beside an interstitial Cu atom", "not_calculated": "The learned potential put this defect's forms, and any routes that it found, over 1 eV above another's."}], "at_the_boundary": [{"defect": "Ar on a site", "searched": {"PET-MAD": {"starts": 21, "forms": 5}, "r²SCAN": {"forms": 2}}, "forms": [{"form": "A", "Ar": {"height_A": 0.96, "neighbours_A": {"Cu": [2.39, 2.61, 2.67, 2.67, 2.69, 2.69, 2.79, 2.79, 2.8, 2.82, 2.82]}, "next_atom_beyond_those_A": 3.34, "Voronoi_volume_A3": 14.3, "from_the_nearest_Cu_site_A": 0.28, "Bader_charge_e": -0.14}, "over_the_lowest_form_eV": {"r²SCAN": 0.0}}, {"form": "B", "Ar": {"height_A": 0.0, "neighbours_A": {"Cu": [2.59, 2.6, 2.67, 2.67, 2.7, 2.7, 2.7, 2.7, 2.84, 2.85, 2.85, 2.85]}, "next_atom_beyond_those_A": 3.48, "Voronoi_volume_A3": 14.4, "from_the_nearest_Cu_site_A": 0.19, "Bader_charge_e": -0.13}, "over_the_lowest_form_eV": {"r²SCAN": 0.08}}], "lowest_form_over_the_lowest_state_of_Ar_here_eV": {"r²SCAN": 0.58, "PBEsol": 0.45, "RPBE": 0.6}}, {"defect": "Ar in place of Cu, with one Cu vacancy", "searched": {"PET-MAD": {"starts": 142, "forms": 82, "paths": 161}, "r²SCAN": {"forms": 17, "paths": 18, "further_tops_looked_at": 7}}, "forms": [{"form": "A", "Ar": {"height_A": 0.01, "neighbours_A": {"Cu": [2.51, 2.61, 2.62, 2.88, 2.88, 2.88, 2.89, 3.16, 3.16, 3.17, 3.17]}, "next_atom_beyond_those_A": 3.21, "Voronoi_volume_A3": 17.2, "from_the_nearest_Cu_site_A": 1.19, "Bader_charge_e": -0.1}, "emptiest_Cu_site_before_it_was_emptied": {"height_A": 1.19, "neighbours_A": {"Cu": [2.39, 2.49, 2.51, 2.51, 2.51, 2.51, 2.53, 2.53, 2.57, 2.59, 2.59]}, "next_atom_beyond_those_A": 3.48, "Voronoi_volume_A3": 11.8}, "nearest_atom_to_that_site_now_A": 1.2, "Ar_to_that_A": 1.2, "over_the_lowest_form_eV": {"r²SCAN": 0.0}}, {"form": "B", "Ar": {"height_A": 1.48, "neighbours_A": {"Cu": [2.47, 2.5, 2.5, 2.52]}, "next_atom_beyond_those_A": 2.85, "Voronoi_volume_A3": 16.8, "from_the_nearest_Cu_site_A": 1.19, "Bader_charge_e": -0.11}, "emptiest_Cu_site_before_it_was_emptied": {"height_A": 2.2, "neighbours_A": {"Cu": [2.49, 2.51, 2.51, 2.53, 2.53, 2.54, 2.54, 2.54, 2.54, 2.55, 2.57, 2.57]}, "next_atom_beyond_those_A": 3.55, "Voronoi_volume_A3": 11.5}, "nearest_atom_to_that_site_now_A": 1.36, "Ar_to_that_A": 1.36, "over_the_lowest_form_eV": {"r²SCAN": 0.66}}, {"form": "C", "Ar": {"height_A": 0.0, "neighbours_A": {"Cu": [2.47, 2.47, 2.54, 2.54, 2.91, 2.91, 2.91, 2.92]}, "next_atom_beyond_those_A": 3.39, "Voronoi_volume_A3": 17.1, "from_the_nearest_Cu_site_A": 1.25, "Bader_charge_e": -0.11}, "emptiest_Cu_site_before_it_was_emptied": {"height_A": 0.0, "neighbours_A": {"Cu": [2.53, 2.53, 2.57, 2.57, 2.57, 2.57, 2.57, 2.57, 2.59, 2.59, 2.59, 2.59]}, "next_atom_beyond_those_A": 3.6, "Voronoi_volume_A3": 12.1}, "nearest_atom_to_that_site_now_A": 1.28, "Ar_to_that_A": 1.28, "over_the_lowest_form_eV": {"r²SCAN": 0.79}}, {"form": "D", "Ar": {"height_A": 0.97, "neighbours_A": {"Cu": [2.39, 2.61, 2.68, 2.7, 2.71, 2.72, 2.79, 2.79, 2.82, 2.82, 2.83]}, "next_atom_beyond_those_A": 3.31, "Voronoi_volume_A3": 14.5, "from_the_nearest_Cu_site_A": 0.27, "Bader_charge_e": -0.13}, "emptiest_Cu_site_before_it_was_emptied": {"height_A": 2.2, "neighbours_A": {"Cu": [2.49, 2.51, 2.51, 2.53, 2.53, 2.54, 2.54, 2.54, 2.54, 2.55, 2.57, 2.57]}, "next_atom_beyond_those_A": 3.55, "Voronoi_volume_A3": 11.5}, "nearest_atom_to_that_site_now_A": 2.29, "Ar_to_that_A": 4.33, "over_the_lowest_form_eV": {"r²SCAN": 1.73}}, {"form": "E", "Ar": {"height_A": 0.03, "neighbours_A": {"Cu": [2.58, 2.61, 2.68, 2.68, 2.68, 2.71, 2.72, 2.73, 2.85, 2.85, 2.85, 2.87]}, "next_atom_beyond_those_A": 3.48, "Voronoi_volume_A3": 14.5, "from_the_nearest_Cu_site_A": 0.2, "Bader_charge_e": -0.13}, "emptiest_Cu_site_before_it_was_emptied": {"height_A": 2.2, "neighbours_A": {"Cu": [2.49, 2.51, 2.51, 2.53, 2.53, 2.54, 2.54, 2.54, 2.54, 2.55, 2.57, 2.57]}, "next_atom_beyond_those_A": 3.55, "Voronoi_volume_A3": 11.5}, "nearest_atom_to_that_site_now_A": 2.33, "Ar_to_that_A": 4.36, "over_the_lowest_form_eV": {"r²SCAN": 1.84}}], "lowest_form_over_the_lowest_state_of_Ar_here_eV": {"r²SCAN": 0.0, "PBEsol": 0.0, "RPBE": 0.0}, "main_hops": [{"hop": 1, "between_forms": ["one that isn't listed", "one that isn't listed"], "atoms_that_move_A": [["Cu", 2.64]], "Cu_at_the_top": {"height_A": 0.99, "neighbours_A": {"Cu": [2.35, 2.36, 2.43, 2.47, 2.49, 2.62, 2.62, 2.63, 2.64]}, "next_atom_beyond_those_A": 3.31, "Voronoi_volume_A3": 13.6, "Bader_charge_e": 0.04}, "top_over_the_lowest_form_eV": {"r²SCAN": 1.81}}, {"hop": 2, "between_forms": ["D", "one that isn't listed"], "atoms_that_move_A": [["Cu", 2.31], ["Ar", 1.22]], "Ar_at_the_top": {"height_A": 0.99, "neighbours_A": {"Cu": [2.41, 2.61, 2.64, 2.65, 2.73, 2.78, 2.85, 2.87, 2.9, 2.91, 2.94, 3.0]}, "next_atom_beyond_those_A": 3.32, "Voronoi_volume_A3": 14.8, "Bader_charge_e": -0.13}, "top_over_the_lowest_form_eV": {"r²SCAN": 1.82}}, {"hop": 3, "between_forms": ["D", "B"], "atoms_that_move_A": [["Cu", 2.37], ["Ar", 1.14]], "Ar_at_the_top": {"height_A": 1.09, "neighbours_A": {"Cu": [2.49, 2.51, 2.58, 2.69, 2.7, 2.77, 2.81, 2.83, 2.94, 2.94, 3.02]}, "next_atom_beyond_those_A": 3.32, "Voronoi_volume_A3": 15.0, "Bader_charge_e": -0.13}, "top_over_its_two_ends_eV": {"r²SCAN": [0.1, 1.17]}, "top_over_the_lowest_form_eV": {"r²SCAN": 1.83}}, {"hop": 4, "between_forms": ["one that isn't listed", "one that isn't listed"], "atoms_that_move_A": [["Cu", 2.42], ["Ar", 1.34]], "Ar_at_the_top": {"height_A": 1.12, "neighbours_A": {"Cu": [2.49, 2.6, 2.62, 2.66, 2.66, 2.72, 2.72, 2.87, 2.88, 2.94, 2.99]}, "next_atom_beyond_those_A": 3.34, "Voronoi_volume_A3": 15.0, "Bader_charge_e": -0.13}, "top_over_the_lowest_form_eV": {"r²SCAN": 1.96}}, {"hop": 5, "between_forms": ["one that isn't listed", "one that isn't listed"], "atoms_that_move_A": [["Cu", 2.48], ["Cu", 2.37], ["Ar", 1.29]], "Ar_at_the_top": {"height_A": 1.06, "neighbours_A": {"Cu": [2.51, 2.51, 2.56, 2.63, 2.7, 2.79, 2.87, 2.88, 2.95, 2.97, 3.09, 3.1, 3.11, 3.15]}, "next_atom_beyond_those_A": 3.72, "Voronoi_volume_A3": 14.8, "Bader_charge_e": -0.13}, "top_over_the_lowest_form_eV": {"r²SCAN": 1.98}}, {"hop": 6, "between_forms": ["one that isn't listed", "one that isn't listed"], "atoms_that_move_A": [["Cu", 2.52], ["Ar", 1.69], ["Cu", 1.32], ["Cu", 1.3], ["Cu", 1.27]], "Ar_at_the_top": {"height_A": 1.29, "neighbours_A": {"Cu": [2.57, 2.61, 2.62, 2.68, 2.68, 2.72, 2.77, 2.78, 2.78, 2.91, 2.94]}, "next_atom_beyond_those_A": 3.39, "Voronoi_volume_A3": 14.9, "Bader_charge_e": -0.13}, "top_over_the_lowest_form_eV": {"r²SCAN": 2.01}}, {"hop": 7, "between_forms": ["E", "C"], "atoms_that_move_A": [["Cu", 2.49], ["Ar", 1.27]], "Ar_at_the_top": {"height_A": 0.07, "neighbours_A": {"Cu": [2.53, 2.65, 2.65, 2.65, 2.71, 2.71, 2.82, 2.86, 2.93, 2.96, 2.96, 3.0, 3.21, 3.31]}, "next_atom_beyond_those_A": 3.7, "Voronoi_volume_A3": 15.1, "Bader_charge_e": -0.13}, "top_over_its_two_ends_eV": {"r²SCAN": [0.18, 1.23]}, "top_over_the_lowest_form_eV": {"r²SCAN": 2.02}}], "lowest_route_along_[1-10]": {"hops_in_a_repeat": 7, "repeat_A": {"[1-10]": 2.53, "[33-2]": 0.0}, "highest_hop": 3, "migration_barrier_eV": {"r²SCAN": 1.83, "PBEsol": 1.84, "RPBE": 1.66}}, "lowest_route_along_[33-2]": {"highest_hop": 7, "migration_barrier_eV": {"r²SCAN": 2.02, "PBEsol": 2.02, "RPBE": 1.81}}}, {"defect": "Ar as an interstitial, or on a site beside an interstitial Cu atom", "not_calculated": "The learned potential put this defect's forms, and any routes that it found, over 1 eV above another's."}], "result": {"in the perfect crystal": {"carried_in_r²SCAN_by": "Ar in place of Cu, with one Cu vacancy", "activation_energy_eV": {"r²SCAN": 1.31, "PBEsol": 1.44, "RPBE": 1.14}}, "along [1-10]": {"carried_in_r²SCAN_by": "Ar in place of Cu, with one Cu vacancy", "activation_energy_eV": {"r²SCAN": 1.83, "PBEsol": 1.84, "RPBE": 1.66}}, "along [33-2]": {"carried_in_r²SCAN_by": "Ar in place of Cu, with one Cu vacancy", "activation_energy_eV": {"r²SCAN": 2.02, "PBEsol": 2.02, "RPBE": 1.81}}, "segregation_energy_eV_negative_if_bound": {"r²SCAN": -1.22, "PBEsol": -1.05, "RPBE": -1.13}, "easiest_top_over_the_lowest_state_in_the_perfect_crystal_eV": {"r²SCAN": 0.61, "PBEsol": 0.79, "RPBE": 0.53}, "easiest_direction_less_the_perfect_crystal_eV": {"r²SCAN": 0.52, "PBEsol": 0.4, "RPBE": 0.51}, "agreement": "The methods agree on the sign. In r²SCAN, PBEsol and RPBE the activation energy is higher along the boundary. They span 0.12 eV, or 23% of the largest.", "with_the_segregation_energy_counted": {"about": "That difference plus the segregation energy is the change in the activation energy of the flux of Ar, while it's dilute and in equilibrium with the perfect crystal. A strongly bound one soon fills its sites, and then gains less.", "easiest_direction_less_the_perfect_crystal_eV": {"r²SCAN": -0.7, "PBEsol": -0.65, "RPBE": -0.62}, "agreement": "The methods agree on the sign. In r²SCAN, PBEsol and RPBE that flux has a lower activation energy along the boundary. They span 0.08 eV, or 11% of the largest."}, "log10_rates": {"about": "The common logarithm of (kT/h) exp(−E/kT), per second, with that activation energy as E. The prefactor is assumed, and entropies and correlation are left out, so it may be off by a few powers of ten.", "at_100_C": {"easiest direction": {"r²SCAN": -11.8, "PBEsol": -12.0, "RPBE": -9.5, "spread": 2.5}, "perfect crystal": {"r²SCAN": -4.8, "PBEsol": -6.6, "RPBE": -2.5, "spread": 4.1}}, "at_400_C": {"easiest direction": {"r²SCAN": -0.6, "PBEsol": -0.6, "RPBE": 0.7, "spread": 1.3}, "perfect crystal": {"r²SCAN": 3.3, "PBEsol": 2.4, "RPBE": 4.6, "spread": 2.2}}}}, "structures": {"of": "Ar in place of Cu, with one Cu vacancy, at the boundary, relaxed in r²SCAN", "cell_A": [[5.0567, -8.3857, 0.0], [5.0567, 8.3857, 0.0], [0.0, 0.0, 24.0057]], "boundary_at_z_A": 12.0, "symbols": "Cu Cu Cu Cu Cu Cu Cu Cu Cu Cu Cu Cu Cu Cu Cu Cu Cu Cu Cu Cu Cu Cu Cu Cu Cu Cu Cu Cu Cu Cu Cu Cu Cu Cu Cu Cu Cu Cu Cu Cu Cu Cu Cu Cu Cu Cu Cu Cu Cu Cu Cu Cu Cu Cu Cu Cu Cu Cu Cu Cu Cu Cu Cu Cu Cu Cu Cu Cu Cu Cu Cu Cu Cu Cu Cu Cu Cu Cu Cu Cu Cu Cu Cu Cu Cu Cu Cu Cu Cu Cu Cu Cu Cu Cu Cu Cu Cu Cu Cu Cu Cu Cu Cu Cu Cu Cu Cu Cu Cu Cu Cu Cu Cu Cu Cu Cu Cu Cu Cu Cu Cu Cu Cu Cu Cu Cu Cu Cu Cu Cu Cu Cu Cu Cu Cu Cu Cu Cu Cu Cu Cu Cu Cu Cu Cu Cu Cu Cu Cu Cu Cu Cu Cu Cu Cu Cu Cu Cu Cu Cu Cu Cu Cu Cu Cu Cu Cu Cu Cu Cu Cu Cu Cu Cu Ar", "lowest_form_A": [[3.16, 2.12, 0.0], [1.9, 0.2, 1.2], [1.9, 0.2, 22.81], [5.69, 2.12, 0.0], [4.42, 0.2, 1.2], [4.42, 0.2, 22.81], [6.95, 6.31, 0.0], [5.69, 4.39, 1.2], [5.69, 4.39, 22.81], [6.95, -2.08, 0.0], [5.69, -4.0, 1.2], [5.69, -4.0, 22.81], [8.22, 2.12, 0.0], [6.95, 0.2, 1.2], [6.95, 0.2, 22.81], [9.48, 6.31, 0.0], [8.22, 4.39, 1.2], [8.22, 4.39, 22.81], [9.48, -2.08, 0.0], [8.22, -4.0, 1.2], [8.22, -4.0, 22.81], [10.75, 2.12, 0.0], [9.48, 0.2, 1.2], [9.48, 0.2, 22.81], [1.9, 2.47, 2.2], [0.64, 0.57, 3.33], [3.16, 2.86, 4.38], [1.9, 0.96, 5.47], [1.91, 3.25, 6.55], [0.65, 1.35, 7.62], [3.17, 3.63, 8.71], [1.91, 1.71, 9.8], [0.53, 1.84, 12.0], [1.92, 1.71, 14.2], [3.17, 3.63, 15.29], [0.65, 1.35, 16.38], [1.91, 3.25, 17.46], [1.9, 0.96, 18.53], [3.16, 2.86, 19.63], [0.64, 0.57, 20.68], [1.9, 2.47, 21.8], [4.42, 2.47, 2.2], [3.16, 0.57, 3.33], [5.69, 2.85, 4.37], [4.43, 0.95, 5.47], [4.43, 3.24, 6.52], [3.17, 1.35, 7.62], [5.71, 3.62, 8.65], [4.43, 1.72, 9.78], [4.53, 3.98, 10.78], [3.31, 1.84, 12.0], [4.53, 3.98, 13.22], [4.43, 1.72, 14.23], [5.71, 3.62, 15.36], [3.17, 1.35, 16.38], [4.43, 3.24, 17.48], [4.43, 0.95, 18.54], [5.69, 2.85, 19.64], [3.16, 0.57, 20.68], [4.42, 2.47, 21.8], [5.69, 6.66, 2.2], [4.43, 4.76, 3.32], [6.96, 7.05, 4.37], [5.69, 5.14, 5.47], [5.7, 7.43, 6.52], [4.43, 5.53, 7.62], [6.97, 7.8, 8.64], [5.71, 5.9, 9.78], [5.73, 8.14, 10.78], [4.46, 6.27, 12.0], [5.73, 8.14, 13.22], [5.71, 5.9, 14.23], [6.97, 7.8, 15.36], [4.43, 5.53, 16.38], [5.7, 7.43, 17.49], [5.69, 5.14, 18.54], [6.96, 7.04, 19.64], [4.43, 4.76, 20.68], [5.69, 6.66, 21.8], [5.69, -1.72, 2.2], [4.43, -3.62, 3.32], [6.96, -1.34, 4.36], [5.7, -3.24, 5.47], [5.7, -0.96, 6.52], [4.45, -2.86, 7.62], [6.97, -0.57, 8.68], [5.69, -2.46, 9.8], [5.67, -0.16, 10.79], [4.44, -2.11, 12.0], [5.67, -0.16, 13.22], [5.69, -2.46, 14.21], [6.97, -0.57, 15.33], [4.45, -2.86, 16.38], [5.71, -0.96, 17.48], [5.7, -3.24, 18.54], [6.96, -1.34, 19.64], [4.43, -3.62, 20.68], [5.69, -1.72, 21.81], [6.95, 2.47, 2.2], [5.69, 0.57, 3.32], [8.22, 2.85, 4.37], [6.96, 0.95, 5.46], [6.96, 3.23, 6.51], [5.7, 1.33, 7.62], [8.23, 3.62, 8.65], [6.97, 1.72, 9.78], [6.97, 3.99, 10.8], [5.74, 2.09, 12.0], [6.97, 3.99, 13.21], [6.97, 1.72, 14.22], [8.23, 3.62, 15.36], [5.71, 1.33, 16.39], [6.97, 3.23, 17.49], [6.96, 0.95, 18.55], [8.22, 2.85, 19.64], [5.69, 0.57, 20.68], [6.95, 2.47, 21.8], [8.22, 6.66, 2.2], [6.96, 4.76, 3.32], [9.49, 7.05, 4.37], [8.23, 5.14, 5.47], [8.23, 7.43, 6.52], [6.97, 5.52, 7.61], [9.49, 7.82, 8.65], [8.23, 5.9, 9.78], [8.21, 8.14, 10.78], [6.98, 6.24, 12.0], [8.22, 8.14, 13.22], [8.23, 5.9, 14.23], [9.49, 7.82, 15.36], [6.97, 5.52, 16.4], [8.23, 7.43, 17.49], [8.23, 5.14, 18.54], [9.49, 7.05, 19.64], [6.96, 4.76, 20.68], [8.22, 6.66, 21.8], [8.22, -1.72, 2.2], [6.96, -3.62, 3.32], [9.48, -1.34, 4.37], [8.22, -3.24, 5.47], [8.22, -0.96, 6.52], [6.97, -2.86, 7.65], [9.5, -0.56, 8.65], [8.25, -2.46, 9.8], [8.27, -0.16, 10.79], [6.97, -1.82, 12.0], [8.28, -0.16, 13.22], [8.25, -2.46, 14.2], [9.51, -0.56, 15.35], [6.97, -2.86, 16.36], [8.22, -0.96, 17.48], [8.22, -3.24, 18.54], [9.49, -1.34, 19.64], [6.96, -3.62, 20.68], [8.22, -1.72, 21.81], [9.48, 2.47, 2.2], [8.22, 0.57, 3.32], [10.75, 2.86, 4.38], [9.49, 0.95, 5.47], [9.49, 3.24, 6.52], [8.23, 1.33, 7.62], [10.77, 3.63, 8.71], [9.51, 1.73, 9.78], [9.41, 3.99, 10.79], [8.21, 2.09, 12.0], [9.42, 3.98, 13.22], [9.52, 1.73, 14.23], [10.77, 3.63, 15.3], [8.23, 1.33, 16.39], [9.5, 3.24, 17.48], [9.49, 0.95, 18.54], [10.76, 2.86, 19.63], [8.22, 0.57, 20.68], [9.48, 2.47, 21.8], [1.91, 4.05, 12.01]], "top_of_the_easiest_route_A": [[3.16, 2.12, 0.0], [1.9, 0.2, 1.2], [1.9, 0.2, 22.81], [5.69, 2.12, 0.0], [4.42, 0.2, 1.2], [4.42, 0.2, 22.81], [6.95, 6.31, 0.0], [5.69, 4.39, 1.2], [5.69, 4.39, 22.81], [6.95, -2.08, 0.0], [5.69, -4.0, 1.2], [5.69, -4.0, 22.81], [8.22, 2.12, 0.0], [6.95, 0.2, 1.2], [6.95, 0.2, 22.81], [9.48, 6.31, 0.0], [8.22, 4.39, 1.2], [8.22, 4.39, 22.81], [9.48, -2.08, 0.0], [8.22, -4.0, 1.2], [8.22, -4.0, 22.81], [10.75, 2.12, 0.0], [9.48, 0.2, 1.2], [9.48, 0.2, 22.81], [1.9, 2.48, 2.2], [0.64, 0.58, 3.32], [3.18, 2.87, 4.36], [1.92, 0.99, 5.45], [1.93, 3.28, 6.52], [0.66, 1.39, 7.58], [3.27, 3.65, 8.61], [1.9, 1.64, 9.77], [0.63, 1.92, 12.02], [1.9, 3.9, 13.35], [1.92, 1.66, 14.24], [3.19, 3.6, 15.39], [0.65, 1.32, 16.41], [1.9, 3.22, 17.5], [1.9, 0.94, 18.56], [3.17, 2.84, 19.65], [0.63, 0.56, 20.69], [1.9, 2.47, 21.81], [4.43, 2.48, 2.19], [3.17, 0.58, 3.32], [5.7, 2.87, 4.35], [4.44, 0.98, 5.47], [4.46, 3.26, 6.48], [3.18, 1.38, 7.61], [5.72, 3.71, 8.68], [4.43, 1.75, 9.81], [4.71, 3.95, 10.89], [3.25, 1.94, 12.07], [4.44, 3.96, 13.26], [4.44, 1.7, 14.26], [5.72, 3.6, 15.37], [3.17, 1.32, 16.42], [4.44, 3.22, 17.5], [4.44, 0.94, 18.55], [5.7, 2.84, 19.65], [3.16, 0.56, 20.69], [4.42, 2.47, 21.81], [5.69, 6.67, 2.19], [4.43, 4.78, 3.31], [6.97, 7.07, 4.34], [5.72, 5.17, 5.42], [5.72, 7.47, 6.48], [4.47, 5.57, 7.5], [6.95, 7.8, 8.63], [5.68, 8.01, 10.74], [4.46, 6.26, 12.14], [5.74, 8.14, 13.2], [5.72, 5.88, 14.26], [6.97, 7.78, 15.36], [4.44, 5.52, 16.4], [5.7, 7.42, 17.5], [5.7, 5.13, 18.55], [6.96, 7.04, 19.65], [4.43, 4.76, 20.69], [5.69, 6.66, 21.81], [5.69, -1.71, 2.2], [4.43, -3.61, 3.32], [6.96, -1.32, 4.36], [5.71, -3.21, 5.47], [5.71, -0.93, 6.54], [4.43, -2.83, 7.6], [6.99, -0.57, 8.69], [5.55, -2.36, 9.72], [5.69, -0.17, 10.82], [4.42, -2.12, 12.0], [5.65, -0.17, 13.24], [5.68, -2.5, 14.22], [6.97, -0.59, 15.34], [4.43, -2.87, 16.4], [5.7, -0.97, 17.49], [5.69, -3.25, 18.55], [6.96, -1.35, 19.64], [4.43, -3.63, 20.69], [5.69, -1.72, 21.81], [6.96, 2.48, 2.19], [5.69, 0.58, 3.32], [8.22, 2.87, 4.35], [6.96, 0.98, 5.46], [6.96, 3.28, 6.51], [5.71, 1.38, 7.64], [8.23, 3.64, 8.64], [6.98, 1.73, 9.8], [7.04, 4.0, 10.8], [5.75, 2.05, 12.04], [6.96, 3.98, 13.2], [6.98, 1.71, 14.23], [8.23, 3.6, 15.35], [5.71, 1.32, 16.4], [6.97, 3.22, 17.5], [6.96, 0.94, 18.55], [8.22, 2.84, 19.65], [5.7, 0.56, 20.69], [6.96, 2.47, 21.81], [8.22, 6.67, 2.19], [6.97, 4.78, 3.3], [9.49, 7.07, 4.37], [8.24, 5.17, 5.44], [8.23, 7.46, 6.51], [6.96, 5.56, 7.59], [9.46, 7.88, 8.65], [8.14, 5.93, 9.77], [8.19, 8.16, 10.81], [6.96, 6.22, 12.01], [8.22, 8.13, 13.23], [8.23, 5.87, 14.22], [9.49, 7.79, 15.36], [6.97, 5.51, 16.41], [8.23, 7.42, 17.51], [8.22, 5.13, 18.56], [9.49, 7.04, 19.65], [6.96, 4.76, 20.69], [8.22, 6.66, 21.81], [8.22, -1.72, 2.19], [6.96, -3.61, 3.31], [9.49, -1.32, 4.35], [8.22, -3.22, 5.43], [8.22, -0.92, 6.5], [7.0, -2.82, 7.65], [9.51, -0.46, 8.55], [9.11, -2.41, 9.78], [8.26, -0.25, 10.78], [6.95, -1.86, 12.15], [8.28, -0.16, 13.22], [8.22, -2.5, 14.25], [9.51, -0.58, 15.34], [6.96, -2.87, 16.4], [8.23, -0.96, 17.48], [8.22, -3.25, 18.55], [9.48, -1.35, 19.64], [6.96, -3.63, 20.68], [8.22, -1.72, 21.81], [9.48, 2.48, 2.2], [8.22, 0.58, 3.32], [10.76, 2.87, 4.36], [9.49, 0.98, 5.45], [9.48, 3.26, 6.48], [8.21, 1.39, 7.6], [10.73, 3.62, 8.6], [9.52, 1.72, 9.79], [9.41, 3.98, 10.78], [8.25, 2.06, 12.0], [9.5, 3.96, 13.19], [9.52, 1.71, 14.23], [10.74, 3.6, 15.38], [8.24, 1.32, 16.39], [9.49, 3.22, 17.5], [9.49, 0.94, 18.55], [10.75, 2.84, 19.65], [8.22, 0.56, 20.69], [9.48, 2.47, 21.81], [2.04, 4.35, 10.91]]}, "run_times": ["search for forms and paths on the learned potential PET-MAD, 14 runs (107 to 176 atoms): 2 to 4,745 s each on 8 vCPUs (AMD EPYC, Intel Xeon).", "search for forms and paths on the learned potential PET-MAD, 2 runs (175 to 177 atoms): 1,994 to 5,342 s each on 16 vCPUs (AMD EPYC).", "force constants on the learned potential PET-MAD, from which DFT's optimiser starts, 18 runs (175 to 176 atoms): 48 to 186 s each on 8 vCPUs (AMD EPYC, Intel Xeon).", "r²SCAN relaxations of forms, paths and saddles in the DFT code, 20 runs (175 to 176 atoms): 13 to 107 s each on one H100.", "r²SCAN single point, with a search for lower electronic states, in the DFT code, 18 runs (107 to 176 atoms): 32 to 66 s each on one H100.", "PBEsol stresses of the perfect crystal, for its lattice, in the DFT code (1 atoms): 4 s on 16 vCPUs (AMD EPYC).", "PBEsol single point, with a search for lower electronic states, in the DFT code, 6 runs (175 to 176 atoms): 26 to 32 s each on one H100.", "RPBE stresses of the perfect crystal, for its lattice, in the DFT code (1 atoms): 5 s on 16 vCPUs (AMD EPYC).", "RPBE single point, with a search for lower electronic states, in the DFT code, 6 runs (175 to 176 atoms): 26 to 30 s each on one H100.", "r²SCAN single point, with a search for lower electronic states, in the DFT code, 2 runs (108 to 176 atoms): 371 to 789 s each on 16 vCPUs (AMD EPYC).", "PBEsol single point, with a search for lower electronic states, in the DFT code (176 atoms): 521 s on 16 vCPUs (AMD EPYC).", "RPBE single point, with a search for lower electronic states, in the DFT code (176 atoms): 469 s on 16 vCPUs (AMD EPYC).", "r²SCAN relaxations of forms, paths and saddles in the DFT code, 4 runs (107 to 108 atoms): 208 to 476 s each on 8 vCPUs (AMD EPYC 9755).", "PBEsol single point, with a search for lower electronic states, in the DFT code, 4 runs (107 to 108 atoms): 311 to 699 s each on 8 vCPUs (AMD EPYC, AMD EPYC 9755).", "RPBE single point, with a search for lower electronic states, in the DFT code, 4 runs (107 to 108 atoms): 339 to 741 s each on 8 vCPUs (AMD EPYC, AMD EPYC 9755)."]}